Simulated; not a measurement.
{"formula": "V3Te4", "space_group": "C2/m", "property": "dilute substitutional solute", "of": {"solute": "Mn"}, "method": {"name": "r²SCAN supercell, relaxed in a fixed cell and corrected for its strain", "program": "dft", "known_error": "In pure non-magnetic metals, plain r²SCAN missed 22 measured heats of solution by 0.13 eV on average and up to 0.5, 32 changes of volume by 0.6 Å³ and up to 3.8, with transition metals' the worst, and 18 bindings with a vacancy by 0.07 eV and up to 0.2, and all three heats at saturation were 0.3 to 0.7 eV too high; no compound was checked; no magnet was checked in this functional."}, "notes": ["One atom of Mn took the place of one of V or Te in a ferromagnetic supercell of 56 atoms that repeats every 10.6 Å, and the atoms were relaxed in the fixed cell. Each of four unlike sites was calculated.", "An element's sites are numbered in the order in which the structure lists them.", "The values leave out spin–orbit coupling.", "The remaining notes are on the crystal's structure and ground state.", "r²SCAN can give a metal moments that are too large, or that the real one lacks, and can choose the wrong order.", "r²SCAN's large moments on V made several metals' volumes over 5% too large in our tests."], "caution": "The crystal's structure or ground state is in some doubt; see the notes after the results.", "values": {"replaces": "V", "site": ["V", "4i", 0.2571, 0, 0.2873], "heat_of_solution_from_its_element_eV": -0.82, "chemical_potential_of_the_replaced_atom_for_that_heat_from_its_element_eV": -0.92, "heat_of_solution_at_saturation_eV": 0.05, "change_of_volume_Å3_per_solute_atom": 3.2, "solute_moment_μB": 4.2}, "structure": {"cell": {"a": 14.035, "b": 3.998, "c": 6.931, "beta": 118.02}, "sites": [["V", "2a", 0, 0, 0], ["V", "4i", 0.2571, 0, 0.2873], ["Te", "4i", 0.1134, 0, 0.4518], ["Te", "4i", 0.3647, 0, 0.0253]], "relaxed_in": "r²SCAN", "starting_structure": "a measured one from the Crystallography Open Database"}, "ground_state": {"method": "r²SCAN", "program": "dft", "energy_above_hull_meV_per_atom": 0, "magnetic_order": "ferromagnetic", "kind_of_order_is_decided_in_this_method": false}, "notes_on_the_results": {"notes": ["Its heat of solution on V2 is −0.82 eV, counted from antiferromagnetic δ-Mn (space group Im-3m, lower in r²SCAN than its usual form), so dissolving it gives off heat. That is for the growth of the host that favours the solute most, with a chemical potential, counted from the element at 0 K, of −0.92 eV for V, in equilibrium with solid VTe₂ (structure by analogy). The heat would be −0.77 eV on V1, 1.96 eV on Te1 and 2.11 eV on Te2, in the growth that favours each. At saturation the heat on V2 is 0.05 eV, with chemical potentials, counted from the elements at 0 K, of −0.86 eV for Mn and −0.92 eV for V, in equilibrium with solid VTe₂ (structure by analogy) and solid MnTe from our own calculations. That heat depends on how stable solid VTe₂ and solid MnTe really are, for which only a predicted structure was used. The higher the heat at saturation, the less dissolves.", "With the Mn on V2, relaxing moves the nearest atoms: 6 Te by between 0.09 Å inwards and 0.06 Å outwards; 1 V by 0.03 Å inwards. The Mn ends 0.11 Å off the site, and as nearest neighbours has 6 Te at 2.74 to 2.91 Å and 1 V at 3.23 Å. By the cell's stress and the host's bulk modulus, each atom of Mn would swell the crystal by 3.2 Å³, or 13% of a mean atom's volume. The Mn has a moment of 4.15 μB, along the host's. It changes the crystal's net moment by +2.00 μB.", "On V1 the Mn would change the volume by +5.0 Å³, has a moment of 4.23 μB along the host's, and has 6 Te at 2.77 to 2.87 Å and 2 V at 3.24 Å. On Te1 it would change the volume by −6.0 Å³, ends 0.52 Å off the site, has a moment of 4.38 μB against the host's, and has 4 V at 2.83 to 3.01 Å and 1 Te at 2.92 Å. On Te2 it would change the volume by −0.9 Å³, ends 0.63 Å off the site, has a moment of 4.22 μB against the host's, and has 5 V at 2.74 to 3.19 Å and 3 Te at 3.07 to 3.21 Å.", "No site between the atoms was calculated. Each cell was relaxed again after the Mn had been pushed 0.3 Å off its place, so that no symmetry could hold it. That gained no more than 0.02 eV. A lower form may still have been missed. Zero-point motion and the entropy of vibrations are left out.", "The remaining notes are on the crystal's structure and ground state.", "Its volume ends 10% larger and its cell's b ends 8% longer than in the measured structure from which it began, which is beyond the usual error.", "Learned potentials relaxed some other structures of this formula and put them higher, and DFT didn't calculate them, so one may still be lower.", "The magnetic order is undecided, since the lowest states are too close to rank with confidence."]}, "run_times": {"this_property": ["Choice of a supercell: 3 s on 16 vCPUs (AMD EPYC).", "r²SCAN single point (7 atoms, 1,080 k-points, spin-polarised): 72 s on 16 vCPUs (AMD EPYC).", "r²SCAN single point, 16 runs (spin-polarised): from 47 s (56 atoms, 18 k-points) to 7.0 min (56 atoms, 135 k-points) on 16 vCPUs, summing to 49 min.", "r²SCAN relaxation in a fixed cell, 14 runs (56 atoms, 18 k-points, spin-polarised): from 71 s (5 steps) to 4.0 min (6 steps) on 16 vCPUs (AMD EPYC), summing to 37 min.", "Together these used 23 vCPU-hours.", "Its runs, timed or not, include those on the perfect crystal, but not any shared ones behind its elements' energies and its competing phases."]}}